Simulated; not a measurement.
{"molecule": "Hf(NH3)", "what": "How amminehafnium ionises, takes up an electron and breaks into ions, in the gas", "formula": "H3HfN", "ligands": {"NH3": "ammine"}, "about": "Each species is calculated as one molecule in vacuum, in its lowest form found. Molecules are chosen to fill series, and some have never been made.", "series": ["The ions of M(NH3), in the gas", "The ions of HfFₙ(NH3), in the gas", "The ions of HfClₙ(NH3), in the gas", "Ions by the loss of NH3 from M(NH3), in the gas", "Ions by the loss of NH3 from HfFₙ(NH3), in the gas", "Ions by the loss of NH3 from HfClₙ(NH3), in the gas"], "method": {"program": "PySCF 2.15.1, with density fitting. Our own code converges most of its orbitals, by direct minimisation, moves the atoms, and does some of its sums in a faster order.", "structures": "Relaxed in ωB97X-D3(BJ) and def2-TZVP (def2-SVP on C and H past 12 atoms), with core potentials beyond Kr, and with diffuse s and p functions for an anion. Differences of its forces gave the harmonic vibrations. Hirshfeld's charges and spins rest on spherical, spin-restricted Hartree–Fock atoms in their ground configurations, with fractional fillings.", "search": "A neutral's shapes, conformers and spins were searched with the learned potential OrbMol-v2, and then with DFT. Each ion was relaxed in its likely spins, first in def2-SVP, from the neutral's structure, from forms that the potential proposed and, with up to 8 atoms, from stretched and bent ones. It's the lowest form that any start reached, even if its bonds changed. Other isomers weren't searched for, and may lie lower.", "energies": "Differences of single points on those structures, with all electrons and scalar relativity (X2C), in x2c-TZVPPall with diffuse s, p and d functions (on H, x2c-TZVPall with a diffuse s). Each electronic state is the lowest found in ωB97X-D3(BJ), and the other methods start from it. Open shells are unrestricted, and so is a singlet where that was found to lower it. The main method is ωB97M-V, whose VV10 term is added after convergence, and B2GP-PLYP is a double hybrid. Each species has the spin that is lowest in ωB97M-V, unless all three other functionals put another lower. PBE0, and r²SCAN more so, tend to spread a hole or an extra electron too widely, which makes such ions too stable. An anion counts only if it holds its electron, in ωB97M-V and at its own structure, since the energy of one that doesn't depends on the basis.", "CCSD(T)": "On BHandHLYP's determinant of the same state, in x2c-QZVPPall with diffuse s to f functions (on H, x2c-TZVPPall with diffuse s and p). The empty orbitals are cut to the natural ones with fillings over about 10⁻⁴, and MP2 adds the rest. The valence is correlated, with the outer core of groups 1 to 12 and the filled d shell of groups 13 and 14. It isn't extrapolated to a complete basis.", "shared_terms": "Every method's value includes the same spin–orbit shift, from two-component X2C with Boettger's screening, in a split-valence basis, with 30% exact and 70% non-collinear Slater exchange, whose spin part is scaled where a transition metal's spin would otherwise change. In tests that scaling itself lowered a state by up to 0.14 eV (2% of an ionisation energy), and which states had it isn't recorded. The shift can also miss much of a degenerate level's lowering, which matters most in small radicals of heavy metals. Adiabatic values and thresholds are for 0 K, with the same unscaled zero-point energies. Vertical ones have none. An affinity is positive where the anion lies below the neutral.", "neutrals_whose_search_was_refined_in_PBE0-D3(BJ)_in_dft": ["NH3"]}, "checks_against_measurements": ["On 24 measured vertical ionisation energies of transition metals' compounds (d⁰ and d¹⁰ halides and oxides, metallocenes and two carbonyls), ωB97M-V is off by a mean of 0.22 eV (2.3%), which passes the limit of 5% that was set beforehand, as do its trends. It had no case like this one, so this counts as unchecked.", "On 23 measured adiabatic ionisation energies of transition metals' compounds (small oxides, carbonyls, Cp compounds and three monofluorides), ωB97M-V is off by a mean of 0.22 eV (2.9%), which passes the limit of 5% that was set beforehand, as do its trends. It had no case like this one, so this counts as unchecked.", "On 16 measured thresholds of dissociative ionisation (of halomethanes, three hydrides and three carbonyls), ωB97M-V is off by a mean of 0.25 eV (2.1%), which passes the limit of 3% that was set beforehand, as do its trends. It had no case like this one, so this counts as unchecked.", "Vertical affinities and the other thresholds have no check of their own."], "check_of_the_search": "120 of these molecules, of up to 25 atoms, were drawn at random and calculated again from other starts, with twice the search. Of 63 main-group ones, 59 kept their ionisation energies and adiabatic affinity within 0.05 eV (about 0.5% of an ionisation energy), and in 1 a value changed by over 0.2 eV or only one search found the ion. Of 57 with a transition metal, 54 kept their ionisation energies and adiabatic affinity within 0.05 eV (about 0.5% of an ionisation energy), and in none a value changed by over 0.2 eV or only one search found the ion.", "check_in_a_second_code": "Psi4 1.11 repeated ωB97M-V's single points for 56 small molecules drawn at random, from its own first guess and with no search for the electronic state. Of 99 adiabatic ionisation energies and affinities, 88 agree within 0.02 eV (about 0.2% of an ionisation energy, or 1% of an affinity), and 9 differ by over 0.1 eV. In 8 of those Psi4's total energies are the higher, as they would be if it stopped in a higher state. The median difference is 0.3 meV. ", "doubts": ["One determinant may give only part of the spin–orbit lowering of the free Hf, so thresholds that produce it may be too high.", "One determinant may give only part of the spin–orbit lowering of the free Hf⁺, so thresholds that produce it may be too high.", "Some of these results are doubtful; see the notes after them."], "ionisation": {"vertical_ionisation_energy": {"eV": {"ωB97M-V": 5.26, "PBE0-D3(BJ)": 5.39, "r²SCAN-D4": 5.37, "B2GP-PLYP-D3(BJ)": 5.35, "CCSD(T)": 5.37}, "agreement": "They agree on its sign, and span 0.13 eV (2% of ωB97M-V's).", "of_which_eV": {"spin–orbit": -0.01}}, "adiabatic_ionisation_energy": {"eV": {"ωB97M-V": 5.19, "PBE0-D3(BJ)": 5.3, "r²SCAN-D4": 5.28, "B2GP-PLYP-D3(BJ)": 5.27, "CCSD(T)": 5.3}, "agreement": "They agree on its sign, and span 0.11 eV (2% of ωB97M-V's).", "of_which_eV": {"zero-point": 0.02, "spin–orbit": -0.01}}, "the_ion's_relaxation_from_the_neutral's_structure_in_ωB97M-V_eV": -0.1, "the_orbital_that_is_emptied_in_ωB97M-V": {"percent_on": {"Hf 5d": 91, "beyond the free atoms' filled and partly filled shells": 7}, "rms_radius_Å": 1.5, "without_that_electron_it_is_a": "doublet"}}, "attachment": {"notes": ["At the neutral's structure, Hf(NH3)⁻ isn't bound in these calculations, so no vertical affinity is given.", "The lowest form found of Hf(NH3)⁻ doesn't hold its electron in ωB97M-V.", "With its dipole of 4.6 D in ωB97M-V, the neutral may hold an electron very weakly at its own structure, farther out than these bases reach."]}, "breaking": {"a_threshold_is": "The least energy that an electron has to bring, for two parts at rest in their lowest forms. An ion can appear later than that, since no barrier or rate of breaking is calculated, and attachment happens only at the molecule's resonances, which aren't calculated either. A negative threshold means that the step gives out energy. To break a bond into neutrals or an ion pair, an electron usually has to excite the molecule first, which can take several eV more than the energy given. Only the breaks that are listed were calculated, and another, such as one within a ligand or the loss of H2 or HX, may need less.", "breaks": [{"parts": [{"species": "Hf", "name": "hafnium atom", "spins": {"Hf": "triplet", "Hf⁺": "doublet"}, "in_ωB97M-V_eV": {"adiabatic ionisation energy": 6.46}, "notes": ["No form of Hf⁻ was found that holds its electron and lies less than 1 eV above Hf, in ωB97X-D3(BJ) and without zero-point energy."]}, {"species": "NH3", "name": "ammonia", "spins": {"NH3": "singlet", "NH3⁺": "doublet"}, "in_ωB97M-V_eV": {"adiabatic ionisation energy": 10.12}, "notes": ["No form of NH3⁻ was found that holds its electron and lies less than 1 eV above NH3, in ωB97X-D3(BJ) and without zero-point energy."]}], "thresholds": [{"bond dissociation energy at 0 K": "Hf(NH3) → Hf + NH3", "eV": {"ωB97M-V": 0.52, "PBE0-D3(BJ)": 0.66, "r²SCAN-D4": 0.71, "B2GP-PLYP-D3(BJ)": 0.6, "CCSD(T)": 0.57}, "agreement": "They agree on its sign, and span 0.19 eV (37% of ωB97M-V's).", "of_which_eV": {"zero-point": -0.06, "spin–orbit": -0.03}}, {"dissociative ionisation": "e⁻ + Hf(NH3) → Hf⁺ + NH3 + 2 e⁻", "eV": {"ωB97M-V": 6.97, "PBE0-D3(BJ)": 7.24, "r²SCAN-D4": 7.26, "B2GP-PLYP-D3(BJ)": 7.1, "CCSD(T)": 7.0}, "agreement": "They agree on its sign, and span 0.29 eV (4% of ωB97M-V's).", "of_which_eV": {"zero-point": -0.06, "spin–orbit": -0.21}, "dissociation_energy_of_Hf(NH3)⁺_into_these_in_ωB97M-V_eV": 1.79}, {"dissociative ionisation": "e⁻ + Hf(NH3) → Hf + NH3⁺ + 2 e⁻", "eV": {"ωB97M-V": 10.64, "PBE0-D3(BJ)": 10.68, "r²SCAN-D4": 10.65, "B2GP-PLYP-D3(BJ)": 10.65, "CCSD(T)": 10.71}, "agreement": "They agree on its sign, and span 0.07 eV (1% of ωB97M-V's).", "of_which_eV": {"zero-point": -0.11, "spin–orbit": -0.03}, "dissociation_energy_of_Hf(NH3)⁺_into_these_in_ωB97M-V_eV": 5.45}]}], "notes": ["In ωB97M-V the lowest dissociative ionisation here is e⁻ + Hf(NH3) → Hf⁺ + NH3 + 2 e⁻, at 6.97 eV. It's the lowest in the other methods too."]}, "structures": [{"species": "Hf(NH3)", "spin": "triplet", "⟨S²⟩_in_ωB97M-V": 2.01, "spins_relaxed": ["singlet", "triplet", "quintet"], "electronic_energies_of_other_low_spins_over_this_one_eV": {"singlet": {"ωB97M-V": 0.28, "PBE0-D3(BJ)": 0.29, "r²SCAN-D4": 0.22, "B2GP-PLYP-D3(BJ)": 0.3, "note": "This is a mixture of spins (⟨S²⟩ is 1.00 in ωB97M-V), so the pure singlet's gap may differ much. It's probably about twice as large."}}, "starts_relaxed": {"by the learned potential": 102, "by DFT": 15}, "in_ωB97X-D3(BJ)": {"parts": [{"part": "Hf", "count": 1, "Hirshfeld_charge_e": -0.2, "Hirshfeld_spin": 1.93}, {"part": "NH3", "count": 1, "distances_Å": {"Hf–N": 2.428}, "Hirshfeld_charge_e": 0.2, "Hirshfeld_spin": 0.07}], "zero_point_energy_eV": 1.003, "harmonic_wavenumbers_cm⁻¹": "226 446 446 1202 1648 1648 3439 3559 3560", "atoms_Å": "Hf 0.000 0.000 0.000; N -0.676 1.419 -1.850; H -1.592 1.833 -1.685; H -0.730 0.892 -2.721; H -0.015 2.181 -1.993"}}, {"species": "Hf(NH3)⁺", "spin": "doublet", "⟨S²⟩_in_ωB97M-V": 0.85, "spins_relaxed": ["doublet", "quartet"], "electronic_energies_of_other_low_spins_over_this_one_eV": {"quartet": {"ωB97M-V": 0.61, "PBE0-D3(BJ)": 0.27, "r²SCAN-D4": 0.19, "B2GP-PLYP-D3(BJ)": 0.47}}, "starts_relaxed": {"by the learned potential": 20, "by DFT": 6}, "in_ωB97X-D3(BJ)": {"parts": [{"part": "Hf", "count": 1, "Hirshfeld_charge_e": 0.62, "Hirshfeld_spin": 0.97}, {"part": "NH3", "count": 1, "distances_Å": {"Hf–N": 2.261}, "Hirshfeld_charge_e": 0.38, "Hirshfeld_spin": 0.03}], "zero_point_energy_eV": 1.025, "harmonic_wavenumbers_cm⁻¹": "353 565 590 1339 1629 1647 3407 3503 3510", "atoms_Å": "Hf 0.000 0.000 0.000; N -0.572 1.342 -1.728; H -1.490 1.758 -1.548; H -0.647 0.854 -2.624; H 0.073 2.123 -1.876"}}], "notes_on_the_results": {"doubts": ["In the reference determinant of CCSD(T), Hf(NH3)⁺ is a mixture of spins (⟨S²⟩ is 1.07, against 0.75 for a pure doublet), which makes CCSD(T) and B2GP-PLYP-D3(BJ) less sure.", "In ωB97M-V, Hf⁺ is a mixture of spins (⟨S²⟩ is 0.91, against 0.75 for a pure doublet), and no energy is corrected for that.", "In the reference determinant of CCSD(T), Hf(NH3)⁺ at the neutral's structure is a mixture of spins (⟨S²⟩ is 1.13, against 0.75 for a pure doublet), which makes CCSD(T) and B2GP-PLYP-D3(BJ) less sure."]}, "run_times": ["search over shapes, conformers and spins, with the learned potential OrbMol-v2 (5 atoms): 33 s on 4 vCPUs (AMD EPYC).", "ωB97X-D3(BJ) relaxations of a neutral species, with its vibrations, and its single points in four functionals and with spin–orbit coupling, and its ions at that structure, its Hartree–Fock orbitals and its dipole in small fields, in PySCF, 3 runs (1 to 5 atoms): 23 to 937 s each on 4 vCPUs (AMD EPYC).", "CCSD(T) in a quadruple-zeta basis, in PySCF, 6 runs (1 to 5 atoms): 7 to 228 s each on 4 vCPUs (AMD EPYC).", "search over the ions' shapes, conformers and spins, with the learned potential OrbMol-v2, 2 runs (4 to 5 atoms): 15 to 22 s each on 4 vCPUs (AMD EPYC).", "ωB97X-D3(BJ) relaxations of a cation, with its vibrations, and its single points in four functionals and with spin–orbit coupling, in PySCF, 3 runs (1 to 5 atoms): 30 to 346 s each on 4 vCPUs (AMD EPYC).", "ωB97X-D3(BJ) relaxations of an anion, in PySCF, 3 runs (1 to 5 atoms): 20 to 538 s each on 4 vCPUs (AMD EPYC)."]}